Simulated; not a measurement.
{"formula": "NaLiTcF6", "space_group": "P-31c", "property": "band gap", "method": {"name": "HSE06, without phonons or spin–orbit coupling", "program": "dft", "known_error": "In our one test on a magnet of a 4d or 5d metal HSE06's gap was about 2 eV wider than the measured one, and in 44 magnetic insulators of 3d metals it missed by 0.7 eV on average."}, "notes": ["The least direct gap is taken within one spin.", "HSE06's band edges were sought on its k-mesh, at points where the ground state's bands lie at or near their edges, and where its own levels pointed to a narrower gap. So a place that symmetry doesn't fix is usually taken from those bands, and is only rough.", "Excitations within a partly filled d shell can absorb light far below this gap.", "Coordinates of k are in the reciprocal axes of the conventional cell.", "The remaining notes are on the crystal's structure and ground state.", "r²SCAN can choose the wrong magnetic order, or give one to a crystal that really has none."], "caution": "The crystal's structure or ground state is in some doubt; see the notes after the results.", "structure": {"cell": {"a": 5.189, "c": 9.749}, "sites": [["Na", "2b", 0, 0, 0], ["Li", "2c", "1/3", "2/3", 0.25], ["Tc", "2d", "2/3", "1/3", 0.25], ["F", "12i", 0.0121, 0.362, 0.6407]], "relaxed_in": "r²SCAN", "starting_structure": "a calculated one from the Alexandria database"}, "values": {"band_gap_eV": 4.49, "gap_type": "between opposite spins", "valence_top_at": "near k = (0.5, 0, 0.3)", "conduction_bottom_at": "L", "least_direct_gap_eV": 5.9, "least_direct_gap_at": "near k = (0.51, −0.02, 0.2)"}, "ground_state": {"method": "r²SCAN", "program": "dft", "energy_above_hull_meV_per_atom": 8, "band_gap_eV": 2.85, "magnetic_order": "ferromagnetic", "kind_of_order_is_decided_in_this_method": false}, "notes_on_the_results": {"notes": ["The valence top is in the majority spin, and the conduction bottom in the other.", "At their nearest, the two edges' k-points lie 0.13 Å⁻¹ apart.", "The remaining notes are on the crystal's structure and ground state.", "The magnetic order is undecided, since the lowest states are too close to rank with confidence."]}, "run_times": {"this_property": ["HSE06 single point with band energies (18 atoms, 48 k-points, bands at 5 k-points, spin-polarised): 83 s on 16 vCPUs (Intel Xeon)."]}}